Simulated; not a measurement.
{"formula": "KNa2AgO2", "space_group": "Pnnm", "property": "band gap", "method": {"name": "HSE06, without phonons or spin–orbit coupling, but for the values that name the coupling", "program": "dft", "known_error": "In our tests on 80 compounds of Cu or Ag, HSE06 missed the measured gap by 0.35 eV on average, and was usually too narrow."}, "notes": ["Coordinates of k are in the reciprocal axes of the conventional cell."], "structure": {"cell": {"a": 5.494, "b": 10.142, "c": 3.866}, "sites": [["K", "2a", 0, 0, 0], ["Na", "4g", 0.407, 0.2324, 0], ["Ag", "2c", 0, 0.5, 0], ["O", "4g", 0.2505, 0.6465, 0]], "relaxed_in": "r²SCAN", "starting_structure": "a calculated one, made by putting other elements into a structure from the Materials Project or the Crystallography Open Database and relaxing it with the learned potential PET-OMat"}, "values": {"band_gap_eV": 3.16, "gap_type": "indirect", "valence_top_at": "zone-boundary point k = (0.5, 0.5, 0)", "conduction_bottom_at": "Γ", "least_direct_gap_eV": 3.25, "least_direct_gap_at": "Γ", "band_gap_with_spin_orbit_eV": 3.15}, "ground_state": {"method": "r²SCAN", "program": "dft", "energy_above_hull_meV_per_atom": 8, "band_gap_eV": 2.17, "magnetic_order": "none"}, "notes_on_the_results": {"notes": ["The gap with spin–orbit coupling is HSE06's, less the 0.01 eV that the coupling takes from the gap in r²SCAN on this structure."]}, "run_times": {"this_property": ["HSE06 single point with band energies (12 atoms, 64 k-points, bands at 2 k-points): 14 s on 16 vCPUs (AMD EPYC).", "r²SCAN+SOC single point with band energies (12 atoms, 48 k-points, with a search for the band edges over many further k-points): 7 s on 16 vCPUs (AMD EPYC).", "Together these used 5.6 vCPU-minutes.", "Of these, the runs added for a study of the band edges with spin–orbit coupling (methods run: r²SCAN+SOC) used 1.9 vCPU-minutes.", "A calculation may also rest on runs that weren't added for it."]}}